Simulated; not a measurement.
{"formula": "Ca2Zn5Al3", "space_group": "P-4m2", "property": "electric field gradients and quadrupole couplings", "method": {"name": "r²SCAN", "program": "dft", "known_error": "In our tests on 74 crystals, 83 quadrupole couplings of various elements lay typically 10% from the measured ones, and within 25% four times in five, though small ones can be far off."}, "notes": ["The gradients are for atoms at rest. Vzz is the tensor's principal value of largest size. A coupling is the size of eQVzz/h, for the isotope's tabulated quadrupole moment Q (Stone, IAEA, INDC(NDS)-0833, 2021). A site's number counts its element's sites in the structure's order.", "At Ca, Zn1, Zn2, Zn3 and Zn4, a coarser mesh of k-points may change the gradient by up to a quarter, or by 0.04 × 10²¹ V/m² where it is small."], "structure": {"cell": {"a": 4.223, "c": 10.811}, "sites": [["Ca", "2g", 0, 0.5, 0.2403], ["Zn", "1a", 0, 0, 0], ["Zn", "1b", 0.5, 0.5, 0], ["Zn", "1c", 0.5, 0.5, 0.5], ["Zn", "2g", 0, 0.5, 0.8735], ["Al", "1d", 0, 0, 0.5], ["Al", "2g", 0, 0.5, 0.6436]], "relaxed_in": "r²SCAN", "starting_structure": "a calculated one from the Alexandria database"}, "values": {"sites": {"Ca": {"Vzz_1e21_V_per_m2": 1.2, "asymmetry": 0.08, "isotope": "43Ca", "quadrupole_coupling_size_MHz": 1.19, "highest_NQR_line_MHz": 0.254}, "Zn1": {"Vzz_1e21_V_per_m2": -0.73, "asymmetry": 0.0, "isotope": "67Zn", "quadrupole_coupling_size_MHz": 2.17, "highest_NQR_line_MHz": 0.65}, "Zn2": {"Vzz_1e21_V_per_m2": -0.54, "asymmetry": 0.0, "isotope": "67Zn", "quadrupole_coupling_size_MHz": 1.6, "highest_NQR_line_MHz": 0.481}, "Zn3": {"Vzz_1e21_V_per_m2": -1.78, "asymmetry": 0.0, "isotope": "67Zn", "quadrupole_coupling_size_MHz": 5.24, "highest_NQR_line_MHz": 1.57}, "Zn4": {"Vzz_1e21_V_per_m2": -0.67, "asymmetry": 0.2, "isotope": "67Zn", "quadrupole_coupling_size_MHz": 1.99, "highest_NQR_line_MHz": 0.591}, "Al1": {"Vzz_1e21_V_per_m2": -1.26, "asymmetry": 0.0, "Vzz_axis": "along c", "isotope": "27Al", "quadrupole_coupling_size_MHz": 4.48, "highest_NQR_line_MHz": 1.34}, "Al2": {"Vzz_1e21_V_per_m2": 0.74, "asymmetry": 0.2, "Vzz_axis": "at right angles to c", "isotope": "27Al", "quadrupole_coupling_size_MHz": 2.62, "highest_NQR_line_MHz": 0.779}}}, "ground_state": {"method": "r²SCAN", "program": "dft", "energy_above_hull_meV_per_atom": 76, "magnetic_order": "none"}, "notes_on_the_results": {"notes": ["By Löwdin's projections, Al1's p orbital along the axis of Vzz holds 0.86 electrons, and the two across it 0.82 each on average; Al2's p orbital along the axis of Vzz holds 1.00 electrons, and the two across it 0.91 each on average. These counts move charge from anions to cations, so they compare only between sites with like neighbours, and to about 0.03 electron. In our tests an imbalance of under 0.2 electron followed the gradient poorly."]}, "run_times": {"this_property": ["r²SCAN single point with electric field gradients (10 atoms, 1,960 k-points): 30 s on 16 vCPUs (Intel Xeon).", "r²SCAN single point with electric field gradients (10 atoms, 968 k-points): 43 s on 4 vCPUs (Intel Xeon).", "r²SCAN single point (10 atoms, 432 k-points): 48 s on 4 vCPUs (Intel Xeon).", "Together these used 14 vCPU-minutes."]}}